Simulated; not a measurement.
{"formula": "Li3Y3SnS8", "space_group": "R-3m", "property": "band gap", "method": {"name": "HSE06, without phonons or spin–orbit coupling, but for the values that name the coupling", "program": "dft", "known_error": "In our tests on 150 semiconductors to which it gave 1 to 4 eV, HSE06 missed the measured gap by 0.3 eV on average, and was up to about 1 eV too narrow in ionic ones."}, "notes": ["HSE06's band edges were sought on its k-mesh, at points where the ground state's bands lie at or near their edges, and where its own levels pointed to a narrower gap. So a place that symmetry doesn't fix is usually taken from those bands, and is only rough.", "The change that spin–orbit coupling makes to the gap is from HSE06 made self-consistent with it.", "Coordinates of k are in the reciprocal axes of the conventional cell."], "structure": {"cell": {"a": 7.764, "c": 18.5}, "sites": [["Li", "9d", 0.5, 0, 0.5], ["Y", "9e", 0.5, 0, 0], ["Sn", "3a", 0, 0, 0], ["S", "6c", 0, 0, 0.251], ["S", "18h", 0.1568, 0.8432, 0.0809]], "relaxed_in": "r²SCAN", "starting_structure": "a calculated one from the Alexandria database"}, "values": {"band_gap_eV": 1.68, "gap_type": "indirect, but nearly direct", "valence_top_at": "near k = (0.11, 0.11, 0)", "conduction_bottom_at": "Γ", "least_direct_gap_eV": 1.7, "least_direct_gap_at": "Γ", "band_gap_with_spin_orbit_eV": 1.67, "least_direct_gap_with_spin_orbit_eV": 1.69}, "ground_state": {"method": "r²SCAN", "program": "dft", "energy_above_hull_meV_per_atom": 14, "band_gap_eV": 1.13, "band_gap_with_spin_orbit_eV": 1.13, "magnetic_order": "none"}, "notes_on_the_results": {"notes": ["At their nearest, the two edges' k-points lie 0.18 Å⁻¹ apart."]}, "run_times": {"this_property": ["HSE06 single point with band energies, 2 runs (15 atoms, bands at 1 k-point): 6 s (16 k-points) and 29 s (4×4×4 k-mesh) on 16 vCPUs.", "HSE06+SOC single point with band energies (15 atoms, 16 k-points, bands at 1 k-point): 36 s on 16 vCPUs (AMD EPYC).", "Together these used 19 vCPU-minutes."]}}